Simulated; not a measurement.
{"formula": "Nb2SiTe4", "space_group": "P2_1/c", "property": "doping limits", "method": {"name": "r²SCAN+rVV10 supercells of the charged native defects, at one k-point, corrected for their size, and set against HSE06's band edges", "program": "VASP 6.6.1, with our DFT code for the band edges and the permittivity, and pydefect 0.10.1 for the correction", "known_error": "Where two crystals' limits differed by 0.75 eV or more, the one with the lower value had reached the higher measured carrier density in 26 of 26 p-type pairs, mostly against three oxides, and 36 of 47 n-type ones, and in wide gaps the limits can be too hopeful by 0.7 eV or more."}, "notes": ["A limit is the Fermi level at which the first of these native defects costs nothing, and says nothing of whether a dopant dissolves or is shallow."], "caution": "The crystal's structure or ground state is in some doubt; see the notes after the results.", "values": {"host_band_gap_eV": 0.38, "p_type_limit_above_valence_band_eV": -1.02, "n_type_limit_below_conduction_band_eV": -0.63, "growth_for_these_limits": "the best for each doping"}, "structure": {"cell": {"a": 6.36, "b": 7.924, "c": 15.003, "beta": 106.88}, "sites": [["Nb", "4e", 0.1466, 0.0367, 0.2497], ["Nb", "4e", 0.3536, 0.7124, 0.2501], ["Si", "4e", 0.2499, 0.1255, 0.7503], ["Te", "4e", 0.0631, 0.2347, 0.881], ["Te", "4e", 0.1156, 0.733, 0.8808], ["Te", "4e", 0.3845, 0.5176, 0.6188], ["Te", "4e", 0.4362, 0.017, 0.6193]], "relaxed_in": "r²SCAN+rVV10", "starting_structure": "a calculated one from the Materials Project"}, "ground_state": {"method": "r²SCAN+rVV10", "program": "our DFT code", "energy_above_hull_meV_per_atom": 0, "magnetic_order": "none"}, "notes_on_the_results": {"notes": ["The limits are from vacancies of Nb, Si and Te; the vacancy of a whole SiTe₄ group; interstitial Nb, Si and Te; the antisites Nb on Si, Nb on Te, Si on Nb, Si on Te, Te on Nb and Te on Si. Of the sites of Te, only three were calculated. Net charges are in brackets, with any spin. The elements' usual charges are no guide here, so each is taken with its electrons paired at growing charges of both signs, up to one that is too great for it, and beyond 4 only as far as its ions' full charges lead. Unpaired electrons are tried where one of those states has a level for them. A listed state needn't be the defect's stable one anywhere in the gap, and at a high charge may include carriers that the host traps beside it. A defect that rebuilds its bonds in a way that wasn't calculated may cost less, which would make a limit too hopeful. No group was calculated as an interstitial. The supercell has 56 atoms, and its images lie 10.2 Å apart. There, at one mean-value k-point, away from Γ, VASP relaxed 226 defect structures with PBEsol, and then, with r²SCAN+rVV10, each defect's best at each charge that it held. A relaxation stops, often at its first step in the second functional, once it is predicted to gain under 4 meV more in the first or 8 meV in the second, and that gain is counted. One that runs out of steps may have up to 50 meV left. The size correction (after Kumagai and Oba) uses a static permittivity of 9 to 23 by axis, from our DFT code's perturbation theory with r²SCAN. That functional gives this crystal a direct gap of only 0.41 eV, so the permittivity is a rough one, from a coarse k-mesh that avoids the points of high symmetry.", "Aligned by the mean electrostatic potential, HSE06's valence-band top lies 0.13 eV below r²SCAN+rVV10's, and its conduction-band bottom 0.06 eV above r²SCAN+rVV10's, whose gap is 0.19 eV with the supercell's settings. These values leave out spin–orbit coupling, which hardly changes the ground state's gap. The chemical potentials are bounded by the crystal's competing phases, calculated in our DFT code with r²SCAN+rVV10 at 0 K. Any lower form of its own formula is ignored.", "p-type limit: −1.02 eV, counted from the valence-band top into the gap, and so inside the band. Only with the Fermi level there would interstitial Nb (5+) and Te on Si (2+) cost nothing. This is in the growth that favours p-type doping most, with chemical potentials, counted from the elements at 0 K, of −1.79 eV for Nb, −0.16 eV for Si and −0.06 eV for Te, in equilibrium with solid Si₂Te₃ from our own calculations. The limit depends on how stable solid Si₂Te₃ really is, for which only a predicted structure was used.", "In that growth, with the Fermi level at the valence-band top, the formation energies, in the order in which the donors would pin it, are 5.10 eV for interstitial Nb (5+), 2.04 eV for Te on Si (2+), 4.41 eV for interstitial Nb (4+, spin 1/2), 4.73 eV for interstitial Te (4+), 2.49 eV for interstitial Si (2+), 3.79 eV for interstitial Nb (3+, spin 1), 1.56 eV for Si on Nb (+), 3.63 eV for interstitial Te (2+), 3.70 eV for interstitial Nb (2+, spin 3/2), 1.90 eV for Te on Si (+, spin 1/2), 1.91 eV for the Nb vacancy (+), 2.44 eV for Te on Nb (+), 3.51 eV for Nb on Si (+), 3.65 eV for interstitial Te (+, spin 1/2), 4.26 eV for interstitial Nb (+), 4.96 eV for Nb on Te (+) and 12.80 eV for the SiTe₄ vacancy (+, spin 1/2). Where a defect costs more at a greater charge, by these energies it never takes that charge with the Fermi level in the gap. For a lower form of interstitial Te (2+) there is only a rough estimate from PBEsol, by which it would pin the Fermi level later. Interstitial Nb (5+) has 6 Te at 2.75 to 2.87 Å.", "n-type limit: −0.63 eV, counted from the conduction-band bottom into the gap, and so inside the band. Only with the Fermi level there would the Nb vacancy (3−) and the Si vacancy (2−) cost nothing. This is in the growth that favours n-type doping most, with chemical potentials, counted from the elements at 0 K, of −1.20 eV for Nb, −0.30 eV for Si and −0.32 eV for Te, in equilibrium with solid Nb₄SiTe₄ from the Materials Project.", "In that growth, with the Fermi level at the conduction-band bottom, the formation energies, in the order in which the acceptors would pin it, are 1.88 eV for the Nb vacancy (3−), 1.25 eV for the Si vacancy (2−), 1.74 eV for the Nb vacancy (2−, spin 1/2), 2.05 eV for Si on Te (2−), 2.51 eV for the Te vacancy (2−), 1.26 eV for the Si vacancy (−, spin 1/2), 2.97 eV for interstitial Si (2−), 1.69 eV for the Nb vacancy (−), 1.92 eV for Nb on Si (−), 1.95 eV for Si on Te (−, spin 1/2), 1.96 eV for Si on Nb (−), 2.38 eV for the Te vacancy (−, spin 1/2), 2.95 eV for interstitial Si (−, spin 1/2), 3.12 eV for Te on Nb (−), 4.25 eV for interstitial Nb (−), 4.37 eV for Nb on Te (−), 11.69 eV for the SiTe₄ vacancy (2−) and 11.43 eV for the SiTe₄ vacancy (−, spin 1/2). Where a defect costs more at a greater charge, by these energies it never takes that charge with the Fermi level in the gap. Around the Nb vacancy (3−), its 2 nearest Si (at first 2.76 to 2.83 Å away) move about 0.1 Å inwards, its 6 nearest Te (at first 2.84 to 2.96 Å away) move by under 0.05 Å on average, and its nearest Nb (at first 2.89 Å away) moves about 0.15 Å inwards.", "The Nb vacancy (3+), the Nb vacancy (2+), the Si vacancy (2+), the Si vacancy (+), the Te vacancy (2+), the Te vacancy (+), the SiTe₄ vacancy (2+), interstitial Si (4+), interstitial Si (3+), interstitial Te (3+), Nb on Si (3+), Nb on Si (2+), Nb on Te (3+), Nb on Te (2+), Si on Nb (3+), Si on Nb (2+), Si on Te (2+), Si on Te (+), Te on Nb (3+), Te on Nb (2+), Te on Si (4+) and Te on Si (3+) are left out, since each doesn't hold that charge here, and takes electrons from the valence band or from distant atoms. The Nb vacancy (5−), the Nb vacancy (4−), the Si vacancy (4−), the Si vacancy (3−), the Te vacancy (4−), the Te vacancy (3−), the SiTe₄ vacancy (4−), the SiTe₄ vacancy (3−), interstitial Nb (3−), interstitial Nb (2−), interstitial Si (4−), interstitial Si (3−), interstitial Te (2−), interstitial Te (−), Nb on Si (3−), Nb on Si (2−), Nb on Te (3−), Nb on Te (2−), Si on Nb (3−), Si on Nb (2−), Si on Te (4−), Si on Te (3−), Te on Nb (3−), Te on Nb (2−), Te on Si (2−) and Te on Si (−) are left out, since each doesn't hold that charge here, and gives electrons to the conduction band or to distant atoms. Whether a defect holds a charge was tested only in PBEsol or r²SCAN, so a state that is left out might be held with the Fermi level between r²SCAN's band edge and HSE06's. Both limits lie beyond r²SCAN's own band edges, so such a state could pin the Fermi level sooner. A hole or an electron in a wide orbital that is made of a band's own states is taken to move with that band's edge from r²SCAN to HSE06. The formation energies above include that change, which is 0.26 eV for the Nb vacancy (+), 0.26 eV for interstitial Nb (5+), 0.26 eV for interstitial Nb (4+, spin 1/2), 0.51 eV for interstitial Te (4+), 0.12 eV for the Nb vacancy (3−), 0.12 eV for the Te vacancy (2−), 0.06 eV for the Te vacancy (−, spin 1/2), 0.12 eV for the SiTe₄ vacancy (2−), 0.12 eV for interstitial Nb (−), 0.12 eV for interstitial Si (2−), 0.12 eV for Nb on Te (−) and 0.12 eV for Si on Te (2−). Far inside a band, a charge state that wasn't calculated can form first. So may one that the defect doesn't hold at the band's edge. Such a limit can therefore be too hopeful, by up to about 1 eV.", "The remaining notes are on the crystal's structure and ground state.", "The ground state's band edges weren't searched for again with spin–orbit coupling, so its gap with that may be too wide.", "In r²SCAN+rVV10, a gap as narrow as this crystal's is often half the real one, or less."]}, "run_times": {"this_property": ["Our DFT code, r²SCAN single point (28 atoms, 18 k-points): 20 s on 4 vCPUs (AMD EPYC).", "Our DFT code, r²SCAN single point (28 atoms, 60 k-points): 23 s on 16 vCPUs (AMD EPYC).", "Our DFT code, r²SCAN single point with band energies, 2 runs (28 atoms, 36 k-points): 29 s (bands at 26 k-points) and 50 s (bands at 92 k-points) on 16 vCPUs (AMD EPYC).", "Our DFT code, HSE06 single point with band energies, 3 runs (28 atoms, 16 k-points): from 5.5 min (bands at 3 k-points) to 8.8 min (bands at 9 k-points) on 32 vCPUs (AMD EPYC), summing to 23 min.", "Our DFT code, HSE06 single point (28 atoms, 16 k-points): 3.8 min on 32 vCPUs (AMD EPYC).", "Our DFT code, r²SCAN single point with band energies (28 atoms, 30 k-points, bands at 4 k-points): 14 s on 16 vCPUs (AMD EPYC).", "Our DFT code, r²SCAN DFPT permittivity and Born charges with their ground state (28 atoms, 18 k-points): 17 min on 16 vCPUs (AMD EPYC).", "Our DFT code, r²SCAN DFPT Γ-point phonons with their ground state (28 atoms, 18 k-points): 2.8 h on 16 vCPUs (AMD EPYC).", "pydefect, finite-size charge corrections, 268 runs: 2 to 4 s each on 4 vCPUs, summing to 12 min.", "Its runs, timed or not, include those on the perfect crystal, and any on an element, but not those behind its hull of competing phases."]}}